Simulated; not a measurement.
{"formula": "Sr2NiReO6", "space_group": "I4/m", "property": "magnetic moments under pressure", "method": {"name": "r²SCAN+U (U = 2.4 eV on Ni), from cells of slightly less and more volume with the shape and atoms relaxed, at 0 K", "program": "dft", "known_error": "In our tests of r²SCAN on three strongly magnetic metals, the net moment's fall with pressure was within 12% of the measured one in two of them, but three times too small in YFe₂, and in 29 crystals whose d ln m/d ln V was 1 or more, another meta-GGA found no magnetic order in half, and typically differed by a factor of two in the rest."}, "notes": ["The values leave out spin–orbit coupling.", "The remaining notes are on the crystal's structure and ground state.", "The magnetic orders were compared without spin–orbit coupling, which is strong on Re, and can change which is lowest.", "r²SCAN+U can choose the wrong magnetic order, or give one to a crystal that really has none."], "caution": "Some of these results are doubtful; see the notes after them.", "values": {"log_moment_slope_with_log_volume": 0.0, "hydrostatic_bulk_modulus_GPa": 156}, "structure": {"cell": {"a": 5.515, "c": 8.012}, "sites": [["Sr", "4d", 0, 0.5, 0.25], ["Ni", "2a", 0, 0, 0], ["Re", "2b", 0, 0, 0.5], ["O", "4e", 0, 0, 0.2577], ["O", "8h", 0.2228, 0.2953, 0]], "relaxed_in": "r²SCAN+U (U = 2.4 eV on Ni)", "starting_structure": "a measured one from the Crystallography Open Database"}, "ground_state": {"method": "r²SCAN+U", "program": "dft", "energy_above_hull_meV_per_atom": 8, "magnetic_order": "ferromagnetic", "kind_of_order_is_decided_in_this_method": false}, "notes_on_the_results": {"notes": ["With 2% less and more volume (steps of 0.02 in ln V), and the shape and atoms relaxed, in the same magnetic order, the pressure changes by +3.26 and −2.97 GPa, which is a bulk modulus of 156 GPa. Each 1% of volume changes a by 0.35% and c by 0.29%.", "The integral of the spin density's size, which is 0.31 μB per atom, changes by −0.01% when squeezed and by 0.00% when stretched, so d ln m/d ln V is 0.00. The net moment doesn't change.", "Its elastic constants didn't settle whether the structure is mechanically stable, and these results are for it with its symmetry kept.", "The remaining notes are on the crystal's structure and ground state.", "The lowest calculated mixture of competing phases rests on the fitted energy of Ni, with which that metal's compounds are usually off by 0.1 eV for each of its atoms, and seldom by over 0.3. Alloys and other metal-rich compounds of Ni are left out in r²SCAN+U, and one of them might lower the mixture.", "The magnetic order is undecided, since the lowest states are too close to rank with confidence.", "The Re ions lie on a symmetry axis and, by a rough count from the net moment, may have their d level partly filled. Uniform strains that split it led to no clearly lower state, but no run started from a Jahn–Teller distortion that alternates from ion to ion. So r²SCAN+U could have missed a gap that needs such a distortion, or an order of the orbitals or charges.", "The crystal comes out as a metal with its U, which suits insulators: a U favours moments, and an order of charges or orbitals that would open a gap can be missed."]}, "run_times": {"this_property": ["r²SCAN+U relaxation in a fixed cell, 5 runs (10 atoms, 9×9×9 k-mesh, spin-polarised): from 15 s (2 steps) to 35 s (4 steps) on 16 vCPUs (AMD EPYC), summing to 2.0 min."]}}